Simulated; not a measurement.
{"formula": "NbRhSb", "space_group": "F-43m", "property": "orbital make-up of the electronic states", "method": {"name": "r²SCAN, with Löwdin's projections of the states", "program": "our DFT code", "known_error": "In our tests on 61 crystals, our DFT code and VASP agreed within 0.05 eV on a centre and 1 point on a share nine times in ten, but another choice of orbitals often changes a share by 10 to 60% of itself, and typically moves a centre by 0.1 eV, or by 0.3 for an early metal's d and 0.7 for a metal's p."}, "notes": ["Our DFT code projects the states on free atoms' orbitals, made orthogonal by Löwdin's method, and our own script averages over energy, so counts and shares are approximate.", "A shell's centre is the mean energy of the middle 80% of its filled states, over all its element's atoms, and its marks are the means around their 10% and 90% points. Its count includes its share of the bonds, so a formally empty shell has one too.", "Energies are from the Fermi level, and states are counted down to −12 eV, or −17 for Nb 4d, Sb 5s and Sb 5p. A shell may have gaps between its marks, so its centre is a mean and needn't be a level. Weight in a distant band can pull a mark far out, and the centre too.", "Densities of states are of both spins, and are converged to about 5%, except beside narrow peaks and in dips. Those at the Fermi level are averaged over about 0.1 eV, so beside a steep edge they take in its tail.", "The rest of the states lies in shells that aren't named, such as most elements' outer s, or in no orbital, as between the atoms. Most metals' empty p shells aren't projected on, so their neighbours' counts and shares take in part of that weight.", "These states are calculated without spin–orbit coupling, which would split Sb 5p.", "The remaining notes are on the crystal's structure and ground state.", "r²SCAN can give a metal moments that are too large, or that the real one lacks, and can choose the wrong order."], "caution": "The crystal's structure or ground state is in some doubt; see the notes after the results.", "values": {"filled_shells": {"Nb 4d": {"electrons_per_atom": 4.2, "centre_eV": -3.09, "lower_mark_eV": -6.4, "upper_mark_eV": -0.3}, "Rh 4d": {"electrons_per_atom": 8.3, "centre_eV": -4.2, "lower_mark_eV": -5.9, "upper_mark_eV": -2.6}, "Sb 5s": {"electrons_per_atom": 1.5, "centre_eV": -11.2, "lower_mark_eV": -11.8, "upper_mark_eV": -7.1}, "Sb 5p": {"electrons_per_atom": 3.5, "centre_eV": -4.68, "lower_mark_eV": -6.5, "upper_mark_eV": -2.2}}, "states_at_the_fermi_level_per_eV_per_atom": 0.63, "mean_states_per_eV_per_atom_in_ranges_from_the_fermi_level": {"−1.5 to 0 eV": 0.22, "−0.3 to 0 eV": 0.76, "0 to 0.3 eV": 0.93, "0 to 1.5 eV": 1.23}, "shares_at_the_fermi_level_percent": {"Nb 4d": 66, "Rh 4d": 23, "Sb 5p": 7, "Sb 5s": 1, "the rest": 2}, "states_at_the_fermi_level_per_eV_per_atom_of_its_element": {"Nb 4d": 1.26, "Rh 4d": 0.44, "Sb 5s": 0.019, "Sb 5p": 0.13}}, "structure": {"cell": {"a": 6.191}, "sites": [["Nb", "4a", 0, 0, 0], ["Rh", "4c", 0.25, 0.25, 0.25], ["Sb", "4b", 0.5, 0.5, 0.5]], "relaxed_in": "r²SCAN", "starting_structure": "a calculated one from the Materials Project"}, "ground_state": {"method": "r²SCAN", "program": "our DFT code", "energy_above_hull_meV_per_atom": 160, "magnetic_order": "ferromagnetic"}, "notes_on_the_results": {"notes": ["Within 1.5 eV of the Fermi level the density of states, per eV and atom and averaged over about 0.1 eV, is highest (1.56) at +0.95 eV. Unaveraged, it is under 0.002, as in a gap or a very light band, from about −1.48 to −1.08 eV.", "The remaining notes are on the crystal's structure and ground state.", "Learned potentials relaxed some other structures of this formula and put them higher, and DFT didn't calculate them, so one may still be lower."]}, "run_times": {"this_property": ["Our DFT code, r²SCAN single point with density of states (3 atoms, 10×10×10 k-mesh, 18×18×18 k-mesh for the density of states, spin-polarised): 37 s on 4 vCPUs (AMD EPYC)."]}}